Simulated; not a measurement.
{"formula": "Zr3NbC4", "space_group": "R-3m", "property": "surface energy and work function", "of": {"face": "(0 1 -1 2)", "termination": "half a plane of C, with half a plane of Zr at 0.69 Å, half a plane of C at 1.39 Å and ZrNb at 2.09 Å beneath it as cut"}, "method": {"name": "r²SCAN on a slab", "program": "dft", "known_error": "In our r²SCAN tests, work functions were 0.2 eV too low on average and up to 0.7 (37 faces of 16 crystals), and five elements' mean surface energies within 21% of measurement; compounds' are untested."}, "notes": ["The surface stress is rough: in our test on one face of a metal, it went from 0.8 to 1.9 N/m with the mesh and the thickness.", "The cut isn't flat, but goes round some atoms.", "The cut breaks 27.9 Zr–Zr (3.29 to 3.32 Å), 16.7 Zr–C (2.33 to 2.35 Å), 11.2 Nb–C (2.28 Å), 5.6 Nb–Nb (3.29 Å) and 5.6 Zr–Nb (3.26 Å) bonds per nm², for the two new faces together.", "The slab is bare and stoichiometric. A learned potential (PET-OMat) chose its cut and starting positions, from which r²SCAN relaxed it. A reconstruction may have been missed, and no other thickness was tried."], "values": {"surface_energy_J_per_m2": 2.9, "work_function_eV": 4.36, "tensile_surface_stress_averaged_over_directions_N_per_m": 0.1, "outer_atoms_move_out_from_slab_middle_A": {"C": -0.39}}, "structure": {"cell": {"a": 3.286, "c": 32.248}, "sites": [["Zr", "3a", 0, 0, 0], ["Zr", "6c", 0, 0, 0.2487], ["Nb", "3b", 0, 0, 0.5], ["C", "6c", 0, 0, 0.1277], ["C", "6c", 0, 0, 0.3759]], "relaxed_in": "r²SCAN", "starting_structure": "a calculated one from the Materials Project", "slab": {"atoms": 32, "thickness_A": 11.2, "surface_cell": {"a": 3.29, "b": 10.92, "gamma": 90.0}}}, "ground_state": {"method": "r²SCAN", "program": "dft", "energy_above_hull_meV_per_atom": 7, "magnetic_order": "none"}, "notes_on_the_results": {"notes": ["Another cut of this face gives 2.82 J/m²."]}, "run_times": {"this_property": ["The learned potential PET-OMat, first guess at the structure, which DFT may not use (8 atoms): 13 s on 4 vCPUs (Intel Xeon).", "The learned potential PET-OMat, screening and relaxations of candidate slabs, 3 runs (at most 112 atoms): from 18 s (1 face) to 2.4 min (14 faces) on 16 vCPUs, summing to 3.3 min.", "r²SCAN relaxation in a fixed cell (40 atoms, 33 k-points, cell with vacuum, 6 steps): 19 s on 16 vCPUs (AMD EPYC).", "r²SCAN single point, 2 runs: 66 s (40 atoms, 85 k-points, cell with vacuum) and 8.5 min (8 atoms, 2,380 k-points) on 4 vCPUs (AMD EPYC).", "r²SCAN relaxation in a fixed cell, 3 runs (cell with vacuum): from 9 s (16 atoms, 77 k-points, 6 steps) to 54 s (64 atoms, 24 k-points, 6 steps) on 16 vCPUs (AMD EPYC), summing to 91 s.", "r²SCAN single point, 5 runs: from 11 s (16 atoms, 170 k-points, cell with vacuum) to 69 s (64 atoms, 45 k-points, cell with vacuum) on 16 vCPUs (AMD EPYC), summing to 3.3 min.", "r²SCAN single point (8 atoms, 2,040 k-points): 70 s on 4 vCPUs (AMD EPYC).", "Together these used 3.0 vCPU-hours.", "These runs were for 4 cuts of its faces together."]}}